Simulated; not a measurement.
{"formula": "CuC3NH4I", "space_group": "P-1", "property": "doping limits", "method": {"name": "r²SCAN+rVV10 supercells of the charged native defects, at one k-point, corrected for their size, and set against HSE06's band edges", "program": "VASP 6.6.1, with our DFT code for the band edges and the permittivity, and pydefect 0.10.1 for the correction", "known_error": "Where two crystals' limits differed by 0.75 eV or more, the one with the lower value had reached the higher measured carrier density in 26 of 26 p-type pairs, mostly against three oxides, and 36 of 47 n-type ones, and in wide gaps the limits can be too hopeful by 0.7 eV or more."}, "notes": ["A limit is the Fermi level at which the first of these native defects costs nothing, and says nothing of whether a dopant dissolves or is shallow. The growth may be as rich in I as the element is at 0 K, and isn't limited by the hot gas.", "The remaining notes are on the crystal's structure and ground state.", "Another structure of this formula may hold other molecules, as an isomer does, and then isn't a form of the same compound.", "r²SCAN binds monovalent Cu in halides too weakly against divalent Cu and the metal, by 0.3 to 0.5 eV for each Cu atom in our tests against measurement. So it makes the real CuCl, CuBr and CuI unstable, and halides with less Cu too stable.", "r²SCAN+rVV10 puts Cu's and Ag's filled d levels too high, so such a compound's gap is typically 0.6 to 1.1 eV too narrow, and can close."], "caution": "The crystal's structure or ground state is in some doubt; see the notes after the results.", "values": {"host_band_gap_eV": 2.03, "p_type_limit_above_valence_band_eV": -0.1, "n_type_limit_below_conduction_band_eV": 0.42, "growth_for_these_limits": "the one that needs the least gas"}, "structure": {"cell": {"a": 4.204, "b": 7.983, "c": 8.173, "alpha": 111.43, "beta": 102.87, "gamma": 93.07}, "sites": [["N", "2i", 0.1155, 0.1502, 0.1651], ["H", "2i", 0.1502, -0.0078, 0.7299], ["H", "2i", 0.2705, 0.4176, 0.032], ["H", "2i", 0.3819, 0.6455, 0.8532], ["H", "2i", 0.5077, 0.2731, 0.9037], ["Cu", "2i", 0.2769, 0.3587, 0.404], ["C", "2i", 0.0817, 0.9958, 0.8513], ["C", "2i", 0.1998, 0.1461, 0.0137], ["C", "2i", 0.4131, 0.3055, 0.0239], ["I", "2i", 0.1716, 0.6832, 0.407]], "relaxed_in": "r²SCAN+rVV10", "starting_structure": "a measured one from the Crystallography Open Database"}, "ground_state": {"method": "r²SCAN+rVV10", "program": "our DFT code", "energy_above_hull_meV_per_atom": 189, "magnetic_order": "none"}, "notes_on_the_results": {"notes": ["The limits are from vacancies of N, H, Cu, C and I; the vacancy of a whole C₆N₂H₈ group; interstitial N, H, Cu, C and I; the antisites N on H, N on Cu, N on C, N on I, H on N, H on Cu, H on C, H on I, Cu on N, Cu on H, Cu on C, Cu on I, C on N, C on H, C on Cu, C on I, I on N, I on H, I on Cu and I on C. Of the sites of H, only three were calculated. Net charges are in brackets, with any spin. The elements' usual charges are no guide here, so each is taken with its electrons paired at growing charges of both signs, up to one that is too great for it, and beyond 4 only as far as its ions' full charges lead. Unpaired electrons are tried where one of those states has a level for them. A listed state needn't be the defect's stable one anywhere in the gap, and at a high charge may include carriers that the host traps beside it. A defect that rebuilds its bonds in a way that wasn't calculated may cost less, which would make a limit too hopeful. No group was calculated as an interstitial. The supercell has 100 atoms, and its images lie 10.3 Å apart. There, at one mean-value k-point, away from Γ, VASP relaxed 411 defect structures with PBEsol, and then, with r²SCAN+rVV10, each defect's best at each charge that it held. A relaxation stops, often at its first step in the second functional, once it is predicted to gain under 4 meV more in the first or 8 meV in the second, and that gain is counted. One that runs out of steps may have up to 50 meV left. The size correction (after Kumagai and Oba) uses a static permittivity of 4.2 to 5.9 by axis.", "Aligned by the mean electrostatic potential, HSE06's valence-band top lies 0.64 eV below r²SCAN+rVV10's, and its conduction-band bottom 0.26 eV above r²SCAN+rVV10's, whose gap is 1.12 eV with the supercell's settings. These values leave out spin–orbit coupling, which narrows the ground state's gap by 0.06 eV. The chemical potentials are bounded by the crystal's competing phases, calculated in our DFT code with r²SCAN+rVV10 at 0 K, and by H₂ and N₂ at 1000 K and 1 bar, with free energies from CODATA and the NIST-JANAF tables. Any lower form of its own formula is ignored. These energies put the crystal 189 meV per atom above its competing phases of other formulas, so it is taken as level with them, which narrows the chemical potentials' range or fixes them. No growth is in equilibrium with so unstable a crystal. Its own atoms' chemical potentials are on average 0.19 eV higher than those that are used, and one element's may be many times that, which could shift a limit either way.", "p-type limit: −0.10 eV, counted from the valence-band top into the gap, and so inside the band. Only with the Fermi level there would interstitial H (+) cost nothing. By HSE06's edges that is too near the edge to tell whether p-type doping is hindered. This is with chemical potentials, counted from the elements at 0 K, of −1.03 eV for N, −0.39 eV for H, 0.00 eV for Cu, 0.00 eV for C and −0.39 eV for I, in equilibrium with elemental C, elemental Cu, N₂ gas at 1000 K and 1 bar, solid NH₄I from the Materials Project and solid Cu₄I₅ from OQMD. By these energies the crystal can't form from H₂ and N₂ at 1000 K and 1 bar (−0.71 eV for H and −1.03 eV for N), so the growth that needs the least of those gases is taken, whether or not it is the best. For p-type doping it is usually the worst. The limit depends on how stable solid Cu₄I₅ really is, for which only a predicted structure was used.", "In that growth, with the Fermi level at the valence-band top, the formation energies, in the order in which the donors would pin it, are 0.10 eV for interstitial H (+), 0.54 eV for interstitial Cu (+), 0.73 eV for interstitial I (+), 0.78 eV for N on C (+), 0.85 eV for the I vacancy (+), 2.32 eV for Cu on I (2+), 4.31 eV for interstitial C (2+), 4.90 eV for C on H (2+, spin 1/2), 3.03 eV for I on C (+), 3.77 eV for Cu on C (+), 3.91 eV for interstitial C (+, spin 1/2), 3.92 eV for interstitial N (+), 4.07 eV for C on I (+), 4.29 eV for C on H (+) and 4.55 eV for C on Cu (+). Where a defect costs more at a greater charge, by these energies it never takes that charge with the Fermi level in the gap. For H on C (+), a lower form of Cu on C (+) and I on C (3+) there is only a rough estimate from PBEsol, by which each would pin the Fermi level later. Interstitial H (+) has 1 N at 1.03 Å, and one Cu atom has moved 1.2 Å away from it.", "n-type limit: 0.42 eV, counted from the conduction-band bottom into the gap. With the Fermi level there, the Cu vacancy (−) costs nothing. This is in the same growth. The limit depends on how stable solid Cu₄I₅ really is, for which only a predicted structure was used.", "In that growth, with the Fermi level at the conduction-band bottom, the formation energies, in the order in which the acceptors would pin it, are −0.42 eV for the Cu vacancy (−), −0.23 eV for the N vacancy (−), −0.16 eV for C on N (−), −0.03 eV for H on Cu (−, spin 1/2), 0.75 eV for the H vacancy (−), 0.78 eV for interstitial H (−), 0.83 eV for H on C (−), 2.64 eV for H on N (2−), 1.34 eV for interstitial I (−), 2.71 eV for the C vacancy (2−), 2.77 eV for interstitial C (2−), 1.87 eV for the C vacancy (−, spin 1/2), 1.87 eV for interstitial C (−, spin 1/2), 1.92 eV for H on N (−, spin 1/2), 4.07 eV for N on Cu (2−), 4.26 eV for N on I (2−), 2.55 eV for N on C (−), 2.73 eV for N on H (−, spin 1/2), 2.82 eV for interstitial Cu (−), 2.98 eV for Cu on C (−), 3.36 eV for interstitial N (−), 3.43 eV for N on Cu (−, spin 1/2), 3.63 eV for N on I (−, spin 1/2), 4.08 eV for C on Cu (−), 4.40 eV for C on H (−), 4.58 eV for C on I (−) and 4.72 eV for I on C (−). Where a defect costs more at a greater charge, by these energies it never takes that charge with the Fermi level in the gap. For N on H (2−), a lower form of C on H (−), I on Cu (2−) and a lower form of I on C (−) there is only a rough estimate from PBEsol, by which each would pin the Fermi level later. Around the Cu vacancy (−), its nearest N (at first 1.99 Å away) moves about 0.05 Å outwards.", "The N vacancy (+), the H vacancy (+), the Cu vacancy (+), the C vacancy (2+), the C vacancy (+), the I vacancy (3+), the I vacancy (2+), the C₆N₂H₈ vacancy (2+), the C₆N₂H₈ vacancy (+), interstitial N (3+), interstitial N (2+), interstitial H (3+), interstitial H (2+), interstitial Cu (3+), interstitial Cu (2+), interstitial C (4+), interstitial C (3+), interstitial I (3+), interstitial I (2+), N on H (2+), N on H (+), N on Cu (2+), N on Cu (+), N on C (3+), N on C (2+), N on I (2+), N on I (+), H on N (2+), H on N (+), H on Cu (2+), H on Cu (+), H on C (3+), H on C (2+), H on I (2+), H on I (+), Cu on N (2+), Cu on N (+), Cu on H (2+), Cu on H (+), Cu on C (3+), Cu on C (2+), Cu on I (4+), Cu on I (3+), C on N (+), C on H (3+), C on Cu (3+), C on Cu (2+), C on I (3+), C on I (2+), I on N (2+), I on N (+), I on H (2+), I on H (+), I on Cu (2+) and I on Cu (+) are left out, since each doesn't hold that charge here, and takes electrons from the valence band or from distant atoms. The N vacancy (3−), the N vacancy (2−), the H vacancy (3−), the H vacancy (2−), the Cu vacancy (3−), the Cu vacancy (2−), the C vacancy (4−), the C vacancy (3−), the I vacancy (−), the C₆N₂H₈ vacancy (2−), the C₆N₂H₈ vacancy (−), interstitial N (3−), interstitial N (2−), interstitial H (3−), interstitial H (2−), interstitial Cu (3−), interstitial Cu (2−), interstitial C (4−), interstitial C (3−), interstitial I (3−), interstitial I (2−), N on H (4−), N on H (3−), N on Cu (4−), N on Cu (3−), N on C (3−), N on C (2−), N on I (4−), N on I (3−), H on N (4−), H on N (3−), H on Cu (2−), H on C (3−), H on C (2−), H on I (2−), H on I (−), Cu on N (2−), Cu on N (−), Cu on H (2−), Cu on H (−), Cu on C (3−), Cu on C (2−), Cu on I (2−), Cu on I (−), C on N (3−), C on N (2−), C on H (3−), C on H (2−), C on Cu (3−), C on Cu (2−), C on I (3−), C on I (2−), I on N (2−), I on N (−), I on H (2−), I on H (−), I on Cu (4−), I on C (3−) and I on C (2−) are left out, since each doesn't hold that charge here, and gives electrons to the conduction band or to distant atoms. Whether a defect holds a charge was tested only in PBEsol or r²SCAN, so a state that is left out might be held with the Fermi level between r²SCAN's band edge and HSE06's. The p-type limit lies beyond r²SCAN's own band edge, so such a state could pin the Fermi level sooner. A hole or an electron in a wide orbital that is made of a band's own states is taken to move with that band's edge from r²SCAN to HSE06. The formation energies above include that change, which is 0.53 eV for interstitial Cu (−), 0.53 eV for N on C (−) and 0.26 eV for H on Cu (−, spin 1/2).", "The remaining notes are on the crystal's structure and ground state.", "Its volume ends 6% smaller than in the measured structure from which it began. The calculation leaves out thermal and zero-point expansion.", "Another structure of this formula, a measured one (COD 7217320) in space group Pcca, lies 5 meV per atom below the crystal."]}, "run_times": {"this_property": ["Our DFT code, r²SCAN single point (20 atoms, 48 k-points): 27 s on 4 vCPUs (Intel Xeon).", "Our DFT code, r²SCAN single point (20 atoms, 168 k-points): 22 s on 16 vCPUs (Intel Xeon).", "Our DFT code, r²SCAN single point with band energies, 4 runs (20 atoms): from 8 s (48 k-points, bands at 30 k-points) to 12 s (48 k-points, bands at 170 k-points) on 16 vCPUs (Intel Xeon), summing to 41 s.", "Our DFT code, HSE06 single point with band energies (20 atoms, 72 k-points, bands at 6 k-points): 5.3 min on 16 vCPUs (Intel Xeon).", "Our DFT code, r²SCAN DFPT Γ-point phonons, permittivity and Born charges with their ground state (20 atoms, 112 k-points, further k-points of its own for the field's response): 2.0 min on 16 vCPUs (Intel Xeon).", "pydefect, finite-size charge corrections, 454 runs: 2 to 5 s each on 4 vCPUs, summing to 19 min.", "Its runs, timed or not, include those on the perfect crystal, and any on an element, but not those behind its hull of competing phases."]}}